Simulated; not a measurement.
{"series": "Crystals of M(mmp)2(OtBu)2 (mmp is COCC(C)(C)[O-]; OtBu is CC(C)(C)[O-])", "what_changes": "the metal M, or the crystal's form", "about": "These values are gathered from the members' own records, and the series may have further members that aren't given here. A pair of members is compared in the methods that have both. The methods disagree on it if two put it in opposite orders, each by more than any stated margin, and it's otherwise too close to tell if one is within that margin. Signs are counted likewise. A percentage is null where the mean size is within the margin. Agreement between methods doesn't show that they're right.", "quantities": [{"quantity": "the static energy of sublimation, in kJ/mol", "methods_and_checks": ["Plane-wave PAW DFT in VASP 6.6.1, at 520 eV, without spin–orbit coupling. rev-vdW-DF2 relaxed the crystal, with its cell and in its starting symmetry unless a mode at Γ proved clearly unstable, and the free molecule. r²SCAN-D4, r²SCAN+rVV10 and, in all but the dearest crystals, PBE0-D4 are single points on those structures. The compound is taken to stay this crystal and to evaporate whole: melting, other crystal forms, the loss of a ligand and decomposition weren't calculated, so a value doesn't show that it can be sublimed. In a check against measurements, rev-vdW-DF2 met our marks for enthalpies and temperatures, but missed our mark for changes between like compounds. They're mostly halides, carbonyls, cyclopentadienyls and β-diketonates, with no amide or alkoxide. Some vibrations, single points and gases' shapes were redone after its first scores. On 69 measured crystals the enthalpy's mean error was 13% in rev-vdW-DF2, 13% in r²SCAN-D4, 19% in r²SCAN+rVV10 and 11% in PBE0-D4, with biases of +8%, +3%, +17% and +3%. Part of that is the measurements', as two of one compound differ by 13% on average, in the 39 that have several. In rev-vdW-DF2 the change between 92 like pairs was off by 14 kJ/mol (81% of its mean size), with the right sign in 40 of the 53 changes of 10 kJ/mol or more. On 29, the kelvins at which a measured pressure is reached were off by 8%, 12%, 8% and 12%, in that order of methods, and the pressures by a mean 1.0, 1.6, 1.0 and 1.7 powers of ten. For the 16 metal-organics, hypothetical packings included, log10 of the calculated pressure over the measured one averaged +1.2, +1.9, +0.1 and +2.4, and 9 M(acac)3's entropies of sublimation were 12 to 20% too high, which r²SCAN+rVV10's high enthalpies offset. Hypothetical packings were off by 24% in 25 enthalpies and 15% in 6 temperatures, in rev-vdW-DF2. The worst temperature, ZrBr4's, was off by -44%."], "members": [{"member": "Ti(mmp)2(OtBu)2 in P2_12_12_1, hypothetical, packed as its analogue in COD 7204314", "rev-vdW-DF2": 122.5, "r²SCAN-D4": 106.6, "r²SCAN+rVV10": 125.5, "PBE0-D4": 103.5}, {"member": "Zr(mmp)2(OtBu)2 in P2_12_12_1, COD 7204313", "rev-vdW-DF2": 130.5, "r²SCAN-D4": 115.5, "r²SCAN+rVV10": 135.2, "PBE0-D4": 108.8}, {"member": "Hf(mmp)2(OtBu)2 in P2_12_12_1, COD 7204314", "rev-vdW-DF2": 130.7, "r²SCAN-D4": 112.9, "r²SCAN+rVV10": 135.4, "PBE0-D4": 105.1}], "agreement": {"margin": 2.0, "all methods": {"on_each_member's_sign": {"agree": 3, "disagree": 0}, "on_each_pair's_order": {"agree": 1, "disagree": 0, "too_close_to_tell": 2}}, "r²SCAN-D4 against rev-vdW-DF2": {"on_each_member's_sign": {"agree": 3, "disagree": 0}, "on_each_pair's_order": {"agree": 2, "disagree": 0, "too_close_to_tell": 1}, "mean_difference": -16.2, "mean_absolute_difference_as_percent_of_the_mean_size": 12.7, "mean_absolute_difference_in_changes_between_members_as_percent_of_their_mean_size": 34.1}, "r²SCAN+rVV10 against rev-vdW-DF2": {"on_each_member's_sign": {"agree": 3, "disagree": 0}, "on_each_pair's_order": {"agree": 2, "disagree": 0, "too_close_to_tell": 1}, "mean_difference": 4.13, "mean_absolute_difference_as_percent_of_the_mean_size": 3.2, "mean_absolute_difference_in_changes_between_members_as_percent_of_their_mean_size": 20.7}, "PBE0-D4 against rev-vdW-DF2": {"on_each_member's_sign": {"agree": 3, "disagree": 0}, "on_each_pair's_order": {"agree": 1, "disagree": 0, "too_close_to_tell": 2}, "mean_difference": -22.1, "mean_absolute_difference_as_percent_of_the_mean_size": 17.3, "mean_absolute_difference_in_changes_between_members_as_percent_of_their_mean_size": 80.5}}}]}